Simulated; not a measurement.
{"formula": "Ba2Pt2Sn", "space_group": "C2/c", "property": "band gap", "method": {"name": "HSE06, without phonons or spin–orbit coupling", "program": "dft", "known_error": "In our tests HSE06 closed several narrow gaps, of up to 0.3 eV, and an optical one of 0.75 eV. A zero can also be false where the real crystal has a lower symmetry."}, "values": {"band_gap_eV": 0.0, "band_gap_with_spin_orbit_eV": null}, "structure": {"cell": {"a": 10.488, "b": 6.276, "c": 8.579, "beta": 102.95}, "sites": [["Ba", "8f", 0.1467, 0.1385, 0.1443], ["Pt", "8f", 0.1363, 0.3668, 0.4947], ["Sn", "4e", 0, 0.6207, 0.25]], "relaxed_in": "r²SCAN", "starting_structure": "a calculated one from the Alexandria database"}, "ground_state": {"method": "r²SCAN", "program": "dft", "energy_above_hull_meV_per_atom": 49, "band_gap_eV": 0.0, "band_gap_with_spin_orbit_eV": 0.0, "magnetic_order": "none"}, "notes_on_the_results": {"notes": ["HSE06 with spin–orbit coupling wasn't run, since so plain a metal would have no gap with it either."]}, "run_times": {"this_property": ["HSE06 single point with band energies (10 atoms, 75 k-points, bands at 13 k-points): 41 s on 16 vCPUs (AMD EPYC)."]}}